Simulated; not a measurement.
{"material": "amorphous SiO₂/largely crystalline HfO₂ with an oxide layer of 50% Ba and 50% Ca", "family": "dipole layers between amorphous silica and largely crystalline hafnia", "design": {"dopant": "Ca", "codopant": "Ba", "share": 50}, "added_cations_1e14_per_cm2": {"Ba": 3.63, "Ca": 3.63}, "method": "Learned potentials made this structure. NEP89 quenched the two films, and PET-MAD relaxed them, and then, with every mass set to 25 u, melted the middle of the stack at 5000 K, held it at 3200 K for 4.5 ps, cooled it to 1400 K in 9 ps and then to 100 K, and relaxed it. r²SCAN at 500 eV (PAW, Γ point, dipole correction) then relaxed it for up to 12 steps, towards 0.12 eV/Å. Atoms tagged 0 stayed where the potentials put them, and those tagged 2 moved as one body. The undoped stacks' and crystalline oxides' values were calculated beforehand in the DFT code, with the same PAW files. A threshold shift is the vacuum step of a blank, which is the same stack with a layer of HfO₂, less this stack's.", "check_against_measurements": "This method missed its check: for six elements, differences between mean shifts were 0.32 V off, where 0.25 was allowed and predicting no change gives 0.44. That supports a large change's direction, and not its size. The other quantities are unchecked. No measured shift was compared for Ba. No measured shift was compared for Ca.", "limits": "There is no silicon channel, gate metal or fixed charge, and the layer was put at the interface by hand. The potentials have no explicit long-range electrostatics. PET-MAD's energies favour large dipoles more than r²SCAN's do, so it probably exaggerates differences between layers. The slab's free faces can set its gap. The melt's height is fixed by an assumed volume for each oxide, which the added thickness mostly repeats.", "note": "This is one small glass. Its step scatters from glass to glass by 0.6 to 1.2 V, depending on the layer, so only the mean of many is a prediction. A state's shares are as the DFT code divides it among the atoms, and another division would give other shares.", "zero_of_the_shifts": "The blank only adds HfO₂ to HfO₂, which should shift nothing, yet its vacuum step lies 0.26 ± 0.05 V from that of the stack with no layer, for an unknown cause. So the zero of these shifts is unsure by about that much, and those from the blank were mostly more negative than the measured ones.", "threshold_shift_of_all_cells_V": {"mean": -1.093, "standard_error": 0.077, "cells": 128, "mean_from_the_stack_with_no_layer": -0.828}, "r2SCAN": {"vacuum_step_hafnia_less_silica_eV": -0.823, "slab_gap_eV": 4.134, "highest_filled_state_shares": {"Si": 0.0, "O": 0.9, "Hf": 0.04, "Ca": 0.0, "Ba": 0.05}, "lowest_empty_state_shares": {"Si": 0.0, "O": 0.39, "Hf": 0.61, "Ca": 0.0, "Ba": 0.0}, "threshold_shift_V": -1.152, "largest_force_left_eV_per_angstrom": 0.148, "dopants": {"Ba": {"effective_coordination_number": 4.95, "oxygen_bond_angstrom": 2.685, "share_of_its_oxygens_on_Si": 0.56, "share_of_its_oxygens_on_Hf": 0.44}, "Ca": {"effective_coordination_number": 5.18, "oxygen_bond_angstrom": 2.356, "share_of_its_oxygens_on_Si": 0.5, "share_of_its_oxygens_on_Hf": 0.5}}, "Si_O_Si_bridges": 44, "oxygens_on_one_Si": 8, "O_O_bonds": 0}, "structure_from_the_learned_potentials": {"cell_angstrom": [10.5, 10.5, 29.0], "elements": "Si Si O O O Si O Si Si O O Si O O Si O O O O O O Si O O Si Si Si Si O O O Si O O O O Si O Si O O O O O Si O O O Si O O Si O Si O O Si O O O Si O Si O O O O O Si O Si O O O O Hf O Hf O Hf O O Hf O Hf Hf O O Hf O O O Hf O Hf O Hf O O O Hf O Hf O Hf Hf O Hf O O O O O O O O O O O O Hf O O O O Hf Hf O O Hf O O O Hf Hf Hf O Hf O O Hf O O O O O Ca O O Ca Ca Ca Ba Ba O O Ba O O Ba", "tags": "0110110001000111101101101011110110011101111111001001001110100000110001002121111122221222211212122111112211122121112121212212121212222122211122111111111111111111", "positions_angstrom": [[5.265, 9.789, 6.163], [7.492, 5.825, 9.167], [1.992, 3.968, 14.018], [4.364, 3.748, 6.568], [8.511, 5.32, 10.315], [2.701, 5.366, 13.643], [2.082, 4.79, 7.218], [4.171, 7.804, 8.176], [0.012, 1.104, 6.89], [3.219, 9.665, 11.98], [4.382, 6.175, 7.896], [0.307, 8.926, 5.898], [2.952, 1.602, 7.373], [10.056, 1.729, 12.869], [10.473, 8.588, 10.93], [7.692, 2.769, 12.965], [6.29, 10.234, 13.588], [5.263, 8.869, 7.54], [9.244, 2.825, 10.66], [7.442, 8.26, 12.199], [6.665, 4.502, 8.688], [6.242, 7.913, 11.107], [1.794, 2.92, 9.164], [0.81, 10.486, 6.002], [0.111, 0.234, 13.344], [8.231, 9.89, 6.135], [0.093, 5.999, 12.672], [6.952, 9.904, 12.198], [1.548, 6.509, 13.353], [0.008, 9.883, 11.928], [0.596, 0.721, 8.388], [6.168, 3.146, 12.5], [3.315, 5.072, 12.155], [3.448, 6.298, 5.527], [4.139, 8.991, 5.237], [5.938, 9.511, 10.915], [2.869, 9.34, 10.49], [6.224, 2.718, 10.892], [2.056, 1.378, 8.706], [1.433, 8.589, 10.237], [9.39, 8.397, 9.71], [9.75, 10.11, 14.552], [6.584, 7.011, 9.805], [6.026, 4.787, 12.469], [9.784, 4.327, 10.267], [4.953, 2.57, 13.336], [1.498, 8.148, 5.107], [10.365, 4.466, 8.695], [8.725, 1.961, 11.966], [6.758, 9.815, 5.476], [2.825, 8.132, 7.318], [5.724, 3.525, 9.576], [8.307, 6.558, 7.988], [2.994, 7.885, 5.71], [3.884, 8.306, 9.676], [2.782, 0.4, 9.766], [4.779, 5.427, 11.627], [8.932, 0.849, 6.527], [10.153, 7.364, 11.943], [9.318, 9.075, 5.209], [3.603, 5.219, 6.788], [0.397, 2.699, 6.779], [4.455, 2.186, 7.174], [5.073, 0.924, 6.337], [4.683, 4.624, 10.196], [0.252, 4.837, 11.494], [5.297, 2.321, 8.573], [10.45, 8.149, 7.317], [1.056, 3.74, 7.888], [5.042, 7.025, 11.789], [9.045, 8.014, 8.146], [8.076, 9.159, 7.568], [2.102, 5.572, 23.833], [9.209, 7.771, 16.501], [9.098, 5.572, 23.83], [9.07, 8.314, 18.376], [1.887, 8.834, 16.189], [3.995, 5.637, 19.725], [3.917, 4.188, 18.242], [7.348, 0.498, 19.727], [9.091, 2.762, 23.889], [2.096, 0.321, 23.839], [0.349, 1.613, 23.467], [0.353, 0.36, 21.884], [9.12, 3.001, 18.339], [9.104, 9.451, 22.37], [9.102, 0.323, 23.841], [0.348, 3.086, 22.081], [3.85, 6.862, 23.465], [5.459, 1.647, 19.62], [5.586, 6.902, 19.886], [5.599, 8.011, 23.892], [7.328, 5.792, 19.711], [5.595, 0.321, 23.826], [2.091, 8.616, 18.12], [7.357, 0.354, 21.883], [2.1, 4.199, 22.362], [9.096, 4.392, 20.184], [0.399, 1.926, 18.374], [1.569, 0.537, 13.95], [5.826, 3.156, 18.295], [7.287, 7.115, 18.149], [9.095, 4.197, 22.364], [7.336, 5.608, 21.883], [0.173, 5.708, 19.754], [3.88, 0.404, 19.807], [2.09, 2.726, 16.509], [5.593, 4.201, 22.366], [2.102, 2.764, 23.89], [0.642, 7.3, 18.659], [2.1, 8.014, 23.891], [0.204, 9.82, 18.113], [2.046, 9.684, 20.156], [5.619, 9.663, 20.236], [7.354, 8.332, 22.08], [9.066, 1.667, 19.99], [5.595, 5.569, 23.844], [9.118, 9.669, 20.215], [3.838, 0.352, 21.878], [9.366, 2.565, 16.366], [5.6, 9.443, 22.362], [5.592, 2.762, 23.89], [2.066, 4.761, 20.13], [3.851, 8.328, 22.072], [3.488, 7.18, 18.532], [3.845, 1.612, 23.459], [1.986, 3.273, 18.378], [3.847, 3.076, 22.065], [5.662, 4.4, 20.194], [7.349, 6.861, 23.467], [0.353, 8.332, 22.07], [0.354, 5.609, 21.878], [7.342, 3.082, 22.071], [0.267, 0.486, 19.777], [0.352, 6.865, 23.461], [2.101, 9.45, 22.364], [3.854, 5.605, 21.881], [5.576, 8.367, 18.32], [9.024, 6.926, 19.931], [0.275, 4.494, 18.089], [7.345, 1.615, 23.461], [9.105, 8.012, 23.893], [5.507, 8.175, 16.391], [7.443, 1.832, 18.16], [9.743, 5.656, 13.987], [7.36, 9.644, 18.222], [3.903, 3.482, 15.372], [3.823, 5.801, 14.679], [8.027, 0.527, 11.647], [0.146, 8.02, 14.958], [0.211, 3.987, 15.397], [0.754, 0.75, 16.257], [7.375, 0.902, 15.642], [3.918, 8.806, 14.36], [3.881, 9.803, 18.152], [7.431, 4.439, 18.138], [2.708, 1.999, 12.166], [5.578, 2.699, 16.45], [2.478, 1.814, 19.671], [7.19, 6.463, 15.629]]}, "structure_after_r2SCAN": {"cell_angstrom": [10.5, 10.5, 29.0], "elements": "Si Si O O O Si O Si Si O O Si O O Si O O O O O O Si O O Si Si Si Si O O O Si O O O O Si O Si O O O O O Si O O O Si O O Si O Si O O Si O O O Si O Si O O O O O Si O Si O O O O Hf O Hf O Hf O O Hf O Hf Hf O O Hf O O O Hf O Hf O Hf O O O Hf O Hf O Hf Hf O Hf O O O O O O O O O O O O Hf O O O O Hf Hf O O Hf O O O Hf Hf Hf O Hf O O Hf O O O O O Ca O O Ca Ca Ca Ba Ba O O Ba O O Ba", "tags": "0110110001000111101101101011110110011101111111001001001110100000110001002121111122221222211212122111112211122121112121212212121212222122211122111111111111111111", "positions_angstrom": [[5.265, 9.789, 6.163], [7.495, 5.821, 9.167], [2.024, 3.741, 13.86], [4.364, 3.748, 6.568], [8.508, 5.296, 10.311], [2.676, 5.18, 13.594], [2.082, 4.79, 7.218], [4.171, 7.804, 8.176], [0.012, 1.104, 6.89], [3.163, 9.542, 11.951], [4.382, 6.175, 7.896], [0.307, 8.926, 5.898], [2.952, 1.602, 7.373], [9.962, 1.656, 12.9], [10.439, 8.515, 10.908], [7.733, 2.896, 12.89], [5.981, 10.376, 13.34], [5.263, 8.869, 7.54], [9.251, 2.786, 10.618], [7.33, 8.363, 12.168], [6.665, 4.502, 8.688], [6.184, 7.95, 11.044], [1.8, 2.918, 9.149], [0.81, 10.486, 6.002], [0.01, 0.11, 13.253], [8.231, 9.89, 6.135], [0.069, 5.865, 12.601], [6.802, 9.99, 12.053], [1.484, 6.312, 13.377], [-0.085, 9.878, 11.786], [0.596, 0.721, 8.388], [6.195, 3.258, 12.484], [3.299, 5.097, 12.092], [3.448, 6.298, 5.527], [4.139, 8.991, 5.237], [5.9, 9.534, 10.718], [2.808, 9.279, 10.451], [6.157, 2.751, 10.901], [2.056, 1.378, 8.706], [1.39, 8.508, 10.198], [9.344, 8.33, 9.717], [9.635, 9.866, 14.377], [6.571, 6.997, 9.795], [6.05, 4.894, 12.376], [9.773, 4.29, 10.23], [5.034, 2.739, 13.407], [1.498, 8.148, 5.107], [10.365, 4.466, 8.695], [8.689, 1.974, 11.931], [6.758, 9.815, 5.476], [2.825, 8.132, 7.318], [5.694, 3.547, 9.564], [8.307, 6.558, 7.988], [2.994, 7.885, 5.71], [3.851, 8.27, 9.664], [2.75, 0.353, 9.758], [4.746, 5.473, 11.565], [8.932, 0.849, 6.527], [10.17, 7.321, 11.983], [9.318, 9.075, 5.209], [3.603, 5.219, 6.788], [0.397, 2.699, 6.779], [4.455, 2.186, 7.174], [5.073, 0.924, 6.337], [4.66, 4.666, 10.139], [0.304, 4.799, 11.379], [5.297, 2.321, 8.573], [10.45, 8.149, 7.317], [1.056, 3.74, 7.888], [4.981, 7.078, 11.738], [9.045, 8.014, 8.146], [8.076, 9.159, 7.568], [1.974, 4.974, 23.575], [9.049, 7.351, 16.232], [8.969, 4.974, 23.571], [8.937, 7.753, 18.131], [1.771, 8.456, 15.99], [3.875, 5.116, 19.453], [3.839, 3.825, 17.862], [7.228, -0.069, 19.497], [8.962, 2.165, 23.631], [1.968, -0.276, 23.581], [0.22, 1.016, 23.209], [0.224, -0.238, 21.625], [9.012, 2.461, 18.127], [8.976, 8.853, 22.111], [8.974, -0.275, 23.582], [0.22, 2.488, 21.822], [3.721, 6.264, 23.207], [5.466, 1.058, 19.541], [5.481, 6.332, 19.622], [5.471, 7.414, 23.634], [7.195, 5.195, 19.438], [5.467, -0.276, 23.567], [1.979, 8.121, 17.898], [7.229, -0.243, 21.624], [1.972, 3.602, 22.103], [8.961, 3.82, 19.94], [0.396, 1.452, 18.336], [1.459, 0.371, 13.878], [5.659, 2.524, 18.129], [7.168, 6.533, 17.874], [8.967, 3.599, 22.105], [7.207, 5.01, 21.625], [0.039, 5.171, 19.504], [3.822, -0.147, 19.544], [1.891, 2.374, 16.203], [5.464, 3.604, 22.107], [1.974, 2.166, 23.632], [0.53, 6.801, 18.448], [1.971, 7.416, 23.633], [0.014, 9.311, 17.848], [1.926, 9.234, 19.854], [5.515, 9.05, 19.963], [7.226, 7.734, 21.822], [8.928, 1.089, 19.76], [5.466, 4.972, 23.585], [8.981, 9.062, 19.974], [3.709, -0.245, 21.62], [9.334, 1.979, 16.202], [5.472, 8.845, 22.104], [5.464, 2.164, 23.632], [1.952, 4.227, 19.848], [3.722, 7.73, 21.814], [3.378, 6.688, 18.276], [3.716, 1.015, 23.201], [1.89, 2.846, 18.076], [3.718, 2.478, 21.806], [5.495, 3.824, 19.938], [7.22, 6.263, 23.209], [0.224, 7.734, 21.812], [0.226, 5.011, 21.62], [7.214, 2.484, 21.812], [0.062, -0.124, 19.548], [0.224, 6.268, 23.203], [1.973, 8.852, 22.105], [3.726, 5.007, 21.623], [5.478, 7.821, 18.067], [8.877, 6.343, 19.665], [0.086, 4.002, 17.859], [7.217, 1.018, 23.203], [8.976, 7.414, 23.634], [5.541, 7.815, 16.112], [7.327, 1.286, 17.939], [9.641, 5.392, 13.806], [7.26, 9.092, 17.975], [3.836, 3.303, 15.421], [3.773, 5.612, 14.657], [7.931, 0.586, 11.586], [0.01, 7.762, 14.767], [0.063, 3.352, 14.91], [0.66, 0.355, 16.139], [7.228, 0.215, 15.593], [3.823, 8.471, 14.316], [3.808, 9.255, 17.886], [7.263, 3.838, 17.875], [3.001, 1.658, 12.279], [5.207, 1.892, 16.387], [2.824, 1.443, 19.098], [7.13, 5.98, 15.328]]}, "run_times": ["melt and quench of 2 cells with the learned potential PET-MAD, 64 runs (160 atoms): 1,966 to 6,242 s each on 4 vCPUs (AMD EPYC, Intel Xeon).", "r²SCAN relaxation, 128 runs (160 atoms): 118 to 1,112 s each on 16 vCPUs (AMD EPYC, Intel Xeon).", "HSE06 single point, 4 runs (160 atoms): 519 to 1,405 s each on 16 vCPUs (AMD EPYC, Intel Xeon)."]}